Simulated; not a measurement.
{"formula": "Zr3NiBi", "space_group": "P2_1/m", "property": "plasma frequency and Fermi velocity", "method": {"name": "r²SCAN", "program": "The DFT code and BoltzTraP2 26.3.1", "known_error": "In our tests on 28 metals, its plasma frequencies missed the measured ones by 13% in the median and were mostly too high, most of all in the magnets Fe and FeSn, at 1.7 and 2.6 times the measured."}, "notes": ["BoltzTraP2 interpolated the bands from 710 irreducible k-points. The sums over the Fermi surface are at 300 K, without spin–orbit coupling. The plasma frequency is Drude's, unscreened. All electrons are taken to have one mean free path λ, which isn't calculated. Correlations that make electrons heavier are left out."], "structure": {"cell": {"a": 7.591, "b": 4.029, "c": 7.796, "beta": 116.66}, "sites": [["Zr", "2e", 0.0388, 0.25, 0.2173], ["Zr", "2e", 0.3207, 0.25, 0.9095], ["Zr", "2e", 0.6782, 0.25, 0.4136], ["Ni", "2e", 0.076, 0.25, 0.5778], ["Bi", "2e", 0.671, 0.25, 0.8022]], "relaxed_in": "r²SCAN", "starting_structure": "a calculated one from the Alexandria database"}, "values": {"plasma_frequency_eV": 2.25, "rms_fermi_velocity_1e5_m_per_s": 2.68, "resistivity_times_mean_free_path_1e-16_ohm_m2": 27.6, "lowest_plasma_frequency_eV": 1.64, "highest_plasma_frequency_eV": 2.92, "resistivity_times_mean_free_path_along_best_axis_1e-16_ohm_m2": 17.1, "resistivity_times_mean_free_path_along_worst_axis_1e-16_ohm_m2": 46.4}, "ground_state": {"method": "r²SCAN", "program": "dft", "energy_above_hull_meV_per_atom": 54, "magnetic_order": "none"}, "notes_on_the_results": {"notes": ["The plasma frequency is 2.92 eV along b, 2.00 at 4° from the normal to the bc plane and 1.64 at 4° from c, with a root mean square of 2.25. On their own k-mesh, these sums have 0.58 states per eV and atom at the Fermi level.", "The resistivity times λ is 17.1 × 10⁻¹⁶ Ω m² along b, 34.8 at 11° from the normal to the bc plane and 46.4 at 11° from c, with a harmonic mean of 27.6."]}, "run_times": {"this_property": ["r²SCAN single point with band energies, 5 runs (10 atoms, 200 k-points): from 12 s (bands at 320 k-points) to 27 s (bands at 710 k-points) on 16 vCPUs (AMD EPYC), summing to 90 s.", "BoltzTraP2, band interpolation and Boltzmann transport, 3 runs (10 atoms, 9 bands): from 3 s (104 irreducible k-points) to 4 s (710 irreducible k-points) on 4 vCPUs (Intel Xeon), summing to 10 s.", "Together these used 25 vCPU-minutes."]}}